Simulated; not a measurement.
{"material": "amorphous SiO₂/largely crystalline HfO₂ with an oxide layer of 50% Mg and 50% Sc, at 10.9×10¹⁴ cations/cm²", "family": "thinner and thicker dipole layers between amorphous silica and largely crystalline hafnia", "design": {"dopant": "Sc", "codopant": "Mg", "share": 50, "cations": 12}, "added_cations_1e14_per_cm2": {"Mg": 5.44, "Sc": 5.44}, "method": "Learned potentials made this structure. NEP89 quenched the two films, and PET-MAD relaxed them, and then, with every mass set to 25 u, melted the middle of the stack at 5000 K, held it at 3200 K for 4.5 ps, cooled it to 1400 K in 9 ps and then to 100 K, and relaxed it. r²SCAN at 500 eV (PAW, Γ point, dipole correction) then relaxed it for up to 12 steps, towards 0.12 eV/Å. Atoms tagged 0 stayed where the potentials put them, and those tagged 2 moved as one body. The undoped stacks' and crystalline oxides' values were calculated beforehand in the DFT code, with the same PAW files. A threshold shift is the vacuum step of a blank, which is the same stack with a layer of HfO₂, less this stack's. The blank's layer has as many cations as this one. What HSE06 adds to the blank is taken from a blank with eight. No cell was tested for whether bonds still join the silica to the hafnia.", "check_against_measurements": "At this dose the method failed its check. With La, Al and Y, mean shifts from the blank were 0.37 V off, where predicting no shift gives 0.29, though the three came out in the measured order. From the stack with no layer, which wasn't the check's zero, they were 0.20 V off. The measured values were interpolated or scaled from other doses, and the other elements and quantities are unchecked at this one. Measured with Mg alone, in other stacks: −0.2 V (Ritzenthaler et al., ICICDT 2015) and −0.5 V (Sato et al., VLSI Symposium 2008), both at unknown doses. Measured with Sc alone, in other stacks: −0.05 V for a whole film of its oxide, with fixed charge taken out (Adachi et al., ECS Transactions 11(4), 157, 2007).", "limits": "There is no silicon channel, gate metal or fixed charge, and the layer was put at the interface by hand. The potentials have no explicit long-range electrostatics. PET-MAD's energies favour large dipoles more than r²SCAN's do, so it probably exaggerates differences between layers. The slab's free faces can set its gap. The melt's height is fixed by an assumed volume for each oxide, which the added thickness mostly repeats.", "note": "This is one small glass. Its step scatters from glass to glass by 0.6 to 1.2 V, depending on the layer, so only the mean of many is a prediction. A state's shares are as the DFT code divides it among the atoms, and another division would give other shares.", "zero_of_the_shifts": "The blank only adds HfO₂ to HfO₂, which should shift nothing, yet its vacuum step lies 0.41 ± 0.05 V from that of the stack with no layer, for an unknown cause. So the zero of these shifts is unsure by about that much, and those from the blank were mostly more negative than the measured ones.", "threshold_shift_of_all_cells_V": {"mean": -0.558, "standard_error": 0.078, "cells": 127, "mean_from_the_stack_with_no_layer": -0.146}, "r2SCAN": {"vacuum_step_hafnia_less_silica_eV": -0.11, "slab_gap_eV": 4.064, "highest_filled_state_shares": {"Si": 0.0, "O": 0.96, "Hf": 0.04, "Sc": 0.0, "Mg": 0.0}, "lowest_empty_state_shares": {"Si": 0.04, "O": 0.47, "Hf": 0.11, "Sc": 0.32, "Mg": 0.06}, "threshold_shift_V": -1.504, "largest_force_left_eV_per_angstrom": 0.115, "dopants": {"Mg": {"effective_coordination_number": 4.32, "oxygen_bond_angstrom": 2.026, "share_of_its_oxygens_on_Si": 0.35, "share_of_its_oxygens_on_Hf": 0.65}, "Sc": {"effective_coordination_number": 4.83, "oxygen_bond_angstrom": 2.078, "share_of_its_oxygens_on_Si": 0.35, "share_of_its_oxygens_on_Hf": 0.65}}, "Si_O_Si_bridges": 42, "oxygens_on_one_Si": 12, "O_O_bonds": 0}, "structure_from_the_learned_potentials": {"cell_angstrom": [10.5, 10.5, 29.0], "elements": "Si O Si O O Si Si O Si O O O O Si O Si O O O O Si O Si O O Si Si Si O O O O Si O O Si O O O Si O O O Si O Si O O O O O O O Si Si O O O O O O O Si Si Si O Si O O Si O O Hf Hf Hf Hf Hf O O O Hf Hf O Hf Hf O O O O O O Hf O O O O O O Hf Hf O Hf O O O O O O Hf O O O Hf O Hf O Hf Hf O O O O O Hf O Hf O O O O O Hf Hf O Hf Hf O O O O O O O O O Sc O Mg Sc O O Sc O Mg O O O O Mg O Sc Mg Sc O O O O Mg Mg Sc O", "tags": "111100101001000000000101111000010101001010100010101100110001111111110011222122222111221121121212111112121112121222121121221212121221122121112122111111111111111111111111111", "positions_angstrom": [[7.112, 4.777, 9.144], [5.661, 2.145, 17.713], [0.608, 1.853, 11.415], [0.118, 7.44, 12.608], [0.617, 8.298, 5.787], [5.634, 7.336, 8.468], [5.415, 4.335, 11.573], [6.863, 6.361, 8.918], [6.484, 7.772, 14.892], [8.092, 10.269, 7.864], [0.619, 5.64, 5.923], [4.785, 7.7, 9.797], [3.835, 1.949, 5.297], [0.667, 4.243, 6.753], [4.625, 6.351, 7.642], [8.202, 0.136, 6.269], [4.425, 3.103, 7.539], [7.179, 9.641, 5.457], [0.771, 4.534, 8.352], [8.822, 2.155, 8.498], [4.677, 1.736, 8.377], [5.795, 4.237, 9.984], [8.435, 2.931, 7.131], [2.349, 9.553, 10.042], [8.261, 2.547, 12.179], [3.768, 6.816, 10.687], [3.672, 1.817, 11.316], [1.352, 7.004, 6.383], [7.817, 1.752, 6.146], [5.42, 7.312, 5.296], [9.778, 3.491, 6.431], [10.373, 8.733, 10.19], [3.579, 0.453, 5.94], [10.418, 3.202, 10.895], [2.006, 3.444, 6.321], [2.789, 9.515, 11.597], [9.753, 10.49, 5.789], [1.272, 7.04, 8.017], [3.371, 7.953, 11.851], [5.799, 8.831, 5.862], [3.91, 0.236, 11.868], [2.869, 7.014, 5.835], [0.184, 1.562, 12.95], [7.788, 0.97, 8.912], [6.238, 1.427, 8.701], [0.658, 9.84, 6.285], [8.305, 4.45, 10.166], [2.009, 0.063, 5.73], [0.004, 6.19, 10.249], [0.725, 9.852, 7.894], [7.794, 0.594, 10.486], [2.054, 8.865, 17.198], [3.978, 0.544, 7.518], [3.627, 3.347, 6.143], [9.9, 7.453, 11.108], [0.443, 0.761, 10.231], [5.976, 8.555, 7.455], [4.214, 4.76, 5.544], [7.401, 4.099, 7.654], [4.506, 3.034, 11.933], [8.34, 7.495, 11.304], [3.844, 1.783, 9.742], [9.051, 3.857, 11.474], [1.14, 5.908, 9.167], [7.662, 1.013, 12.068], [4.519, 5.763, 11.709], [0.807, 9.838, 9.521], [9.358, 4.894, 12.628], [4.566, 9.791, 5.379], [4.319, 6.324, 6.039], [8.5, 10.338, 12.831], [2.586, 6.012, 9.966], [6.834, 4.442, 22.172], [9.421, 2.689, 23.271], [4.171, 9.691, 23.264], [1.992, 5.454, 16.046], [9.423, 9.688, 23.268], [8.274, 0.942, 23.696], [5.425, 6.19, 21.688], [2.703, 6.191, 21.884], [1.587, 4.442, 22.175], [7.638, 6.204, 19.283], [2.871, 1.103, 17.474], [2.294, 2.643, 18.729], [9.42, 6.188, 23.27], [5.465, 4.444, 23.647], [6.774, 5.952, 17.652], [1.361, 4.303, 19.99], [0.215, 7.944, 23.637], [4.119, 9.187, 18.696], [1.849, 1.01, 19.96], [1.588, 7.942, 22.167], [1.075, 6.222, 17.67], [8.273, 4.442, 23.699], [7.662, 9.976, 18.147], [0.214, 4.437, 23.645], [8.373, 1.538, 15.352], [9.217, 0.984, 20.061], [1.379, 8.052, 14.023], [4.25, 2.239, 16.22], [5.449, 3.624, 15.358], [6.836, 7.937, 22.169], [1.697, 9.654, 12.731], [2.7, 2.694, 21.887], [6.417, 0.95, 20.1], [2.596, 6.42, 14.289], [3.942, 3.355, 19.424], [0.176, 2.684, 21.689], [5.764, 2.782, 19.605], [7.955, 6.188, 21.877], [7.101, 8.084, 20.042], [5.422, 2.7, 21.688], [6.838, 0.942, 22.169], [2.7, 9.692, 21.876], [2.096, 9.646, 19.13], [5.464, 0.943, 23.636], [9.623, 2.829, 19.584], [4.063, 8.336, 16.824], [8.274, 7.934, 23.696], [9.28, 4.902, 19.5], [7.95, 2.693, 21.882], [3.024, 7.945, 23.694], [9.412, 7.422, 18.837], [4.171, 2.693, 23.273], [1.55, 7.897, 20.019], [1.585, 0.941, 22.169], [2.882, 3.734, 16.802], [3.024, 0.94, 23.695], [0.102, 9.7, 18.451], [0.173, 9.693, 21.683], [5.465, 7.942, 23.64], [8.922, 9.6, 19.582], [9.695, 2.921, 16.266], [3.024, 4.445, 23.704], [4.172, 6.192, 23.273], [0.468, 6.084, 19.567], [5.423, 9.687, 21.681], [5.918, 8.674, 13.575], [3.199, 1.438, 14.637], [6.81, 4.419, 20.059], [0.18, 6.187, 21.69], [0.37, 2.897, 18.019], [0.214, 0.937, 23.643], [7.947, 9.689, 21.887], [8.061, 7.54, 14.525], [7.184, 1.026, 17.036], [5.998, 8.519, 16.236], [5.792, 9.615, 19.651], [6.974, 3.158, 14.166], [5.62, 0.759, 15.61], [0.483, 1.494, 15.582], [0.144, 8.091, 17.098], [3.38, 9.092, 14.97], [1.52, 2.482, 14.189], [2.171, 2.213, 11.718], [8.408, 2.54, 17.897], [8.412, 4.223, 15.24], [6.289, 1.185, 12.908], [7.765, 8.524, 12.742], [6.518, 4.436, 12.693], [9.789, 0.389, 14.341], [5.48, 5.35, 16.373], [9.338, 5.774, 14.338], [3.767, 6.411, 16.793], [5.67, 6.394, 14.742], [0.3, 6.828, 15.378], [0.65, 4.126, 15.16], [4.321, 6.875, 13.48], [1.95, 0.103, 15.935], [4.818, 0.008, 14.031], [0.34, 9.373, 15.213]]}, "structure_after_r2SCAN": {"cell_angstrom": [10.5, 10.5, 29.0], "elements": "Si O Si O O Si Si O Si O O O O Si O Si O O O O Si O Si O O Si Si Si O O O O Si O O Si O O O Si O O O Si O Si O O O O O O O Si Si O O O O O O O Si Si Si O Si O O Si O O Hf Hf Hf Hf Hf O O O Hf Hf O Hf Hf O O O O O O Hf O O O O O O Hf Hf O Hf O O O O O O Hf O O O Hf O Hf O Hf Hf O O O O O Hf O Hf O O O O O Hf Hf O Hf Hf O O O O O O O O O Sc O Mg Sc O O Sc O Mg O O O O Mg O Sc Mg Sc O O O O Mg Mg Sc O", "tags": "111100101001000000000101111000010101001010100010101100110001111111110011222122222111221121121212111112121112121222121121221212121221122121112122111111111111111111111111111", "positions_angstrom": [[7.097, 4.776, 9.13], [5.755, 2.294, 17.484], [0.634, 1.87, 11.364], [0.165, 7.402, 12.56], [0.617, 8.298, 5.787], [5.634, 7.336, 8.468], [5.423, 4.382, 11.531], [6.863, 6.361, 8.918], [6.651, 7.743, 14.792], [8.092, 10.269, 7.864], [0.619, 5.64, 5.923], [4.783, 7.724, 9.78], [3.835, 1.949, 5.297], [0.667, 4.243, 6.753], [4.625, 6.351, 7.642], [8.202, 0.136, 6.269], [4.425, 3.103, 7.539], [7.179, 9.641, 5.457], [0.771, 4.534, 8.352], [8.822, 2.155, 8.498], [4.677, 1.736, 8.377], [5.766, 4.238, 9.932], [8.435, 2.931, 7.131], [2.42, 9.598, 9.95], [8.279, 2.54, 12.11], [3.776, 6.835, 10.684], [3.702, 1.86, 11.31], [1.352, 7.004, 6.383], [7.817, 1.752, 6.146], [5.42, 7.312, 5.296], [9.778, 3.491, 6.431], [10.477, 8.705, 10.179], [3.579, 0.453, 5.94], [10.43, 3.194, 10.809], [2.006, 3.444, 6.321], [2.818, 9.567, 11.514], [9.753, 10.49, 5.789], [1.272, 7.04, 8.017], [3.368, 8.003, 11.805], [5.799, 8.831, 5.862], [3.941, 0.267, 11.812], [2.869, 7.014, 5.835], [0.199, 1.613, 12.896], [7.788, 0.97, 8.912], [6.238, 1.427, 8.701], [0.658, 9.84, 6.285], [8.307, 4.439, 10.113], [2.009, 0.063, 5.73], [0.017, 6.155, 10.228], [0.725, 9.852, 7.894], [7.818, 0.551, 10.462], [2.252, 8.994, 16.955], [3.978, 0.544, 7.518], [3.627, 3.347, 6.143], [9.949, 7.433, 11.07], [0.473, 0.762, 10.198], [5.976, 8.555, 7.455], [4.214, 4.76, 5.544], [7.401, 4.099, 7.654], [4.517, 3.087, 11.934], [8.389, 7.509, 11.211], [3.85, 1.822, 9.734], [9.068, 3.846, 11.403], [1.162, 5.901, 9.16], [7.686, 1.007, 12.03], [4.549, 5.805, 11.685], [0.854, 9.842, 9.505], [9.392, 4.868, 12.556], [4.566, 9.791, 5.379], [4.319, 6.324, 6.039], [8.55, 10.365, 12.804], [2.604, 6.019, 9.956], [7.019, 4.593, 21.935], [9.607, 2.84, 23.033], [4.356, 9.842, 23.026], [2.109, 5.509, 15.879], [9.609, 9.84, 23.031], [8.46, 1.093, 23.459], [5.61, 6.341, 21.45], [2.888, 6.342, 21.646], [1.773, 4.593, 21.937], [7.826, 6.334, 19.068], [2.939, 1.171, 17.384], [2.379, 2.829, 18.611], [9.606, 6.339, 23.032], [5.65, 4.596, 23.41], [6.945, 5.999, 17.461], [1.618, 4.51, 19.775], [0.4, 8.095, 23.399], [4.294, 9.26, 18.498], [2.013, 1.159, 19.783], [1.773, 8.093, 21.929], [1.275, 6.359, 17.487], [8.458, 4.593, 23.461], [7.912, 10.089, 17.892], [0.399, 4.588, 23.407], [8.398, 1.68, 15.21], [9.355, 1.087, 19.892], [1.518, 8.09, 13.888], [4.295, 2.239, 16.073], [5.498, 3.6, 15.158], [7.022, 8.088, 21.931], [1.673, 9.716, 12.587], [2.886, 2.845, 21.649], [6.573, 1.084, 19.82], [2.664, 6.373, 14.104], [4.097, 3.505, 19.164], [0.361, 2.835, 21.451], [5.913, 2.925, 19.367], [8.14, 6.339, 21.639], [7.289, 8.228, 19.804], [5.607, 2.851, 21.45], [7.023, 1.093, 21.931], [2.886, 9.843, 21.638], [2.298, 9.835, 18.904], [5.649, 1.094, 23.398], [9.589, 2.963, 19.431], [4.209, 8.346, 16.663], [8.46, 8.086, 23.459], [9.473, 5.072, 19.332], [8.135, 2.844, 21.644], [3.209, 8.096, 23.456], [9.595, 7.562, 18.599], [4.356, 2.844, 23.036], [1.722, 8.062, 19.776], [1.77, 1.092, 21.932], [2.928, 3.75, 16.602], [3.209, 1.091, 23.457], [0.307, 9.861, 18.226], [0.358, 9.844, 21.446], [5.65, 8.093, 23.402], [9.119, 9.722, 19.364], [9.74, 3.04, 16.171], [3.209, 4.596, 23.466], [4.358, 6.343, 23.035], [0.661, 6.24, 19.369], [5.609, 9.838, 21.443], [6.059, 8.658, 13.48], [3.201, 1.376, 14.538], [7.028, 4.52, 19.827], [0.365, 6.338, 21.452], [0.415, 3.049, 17.919], [0.4, 1.088, 23.405], [8.132, 9.84, 21.649], [8.228, 7.565, 14.428], [7.233, 1.101, 16.861], [6.143, 8.504, 16.119], [5.949, 9.726, 19.442], [7.114, 3.306, 14.061], [5.59, 0.654, 15.576], [0.5, 1.595, 15.512], [0.318, 8.203, 16.937], [3.582, 8.866, 14.645], [1.564, 2.539, 14.098], [2.191, 2.25, 11.682], [8.425, 2.666, 17.767], [8.482, 4.365, 15.171], [6.293, 1.151, 12.817], [7.871, 8.54, 12.658], [6.612, 4.487, 12.544], [9.832, 0.444, 14.287], [5.62, 5.328, 16.228], [9.537, 5.823, 14.225], [3.911, 6.429, 16.612], [5.832, 6.375, 14.607], [0.462, 6.927, 15.253], [0.674, 4.226, 15.023], [4.407, 7.083, 13.508], [1.933, 0.25, 15.884], [4.902, -0.036, 13.92], [0.472, 9.46, 15.071]]}, "run_times": ["melt and quench of 2 cells with the learned potential PET-MAD, 64 runs (171 atoms): 2,186 to 6,576 s each on 4 vCPUs (AMD EPYC, Intel Xeon).", "r²SCAN relaxation, 127 runs (171 atoms): 106 to 808 s each on 16 vCPUs (AMD EPYC, Intel Xeon).", "HSE06 single point, 4 runs (171 atoms): 643 to 748 s each on 16 vCPUs (AMD EPYC)."]}